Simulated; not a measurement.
{"material": "amorphous Ca₂Ta₂O₇ on 4H-SiC", "family": "amorphous insulators on GaN and silicon carbide", "design": {"channel": "4H-SiC", "host": "Ta", "guest": "Ca", "share": 0.5, "nitrogen": 0}, "what": "one periodic stack of amorphous Ca₂Ta₂O₇ and 4H-SiC(0001), with two interfaces", "formula": "Ca18Ta18C120H24O75Si120", "method": "Quenched from the melt with the learned potential PET-MAD, and partly relaxed in r²SCAN with the channel's inner planes held. The barriers use this stack's line-up, HSE06 edges for the channel, and dielectric-dependent PBE0 edges for the vibrating glass. The channel is two mirrored halves, whose backs are capped with hydrogen and face each other across a gap.", "check_against_measurements": {"summary": "Barriers for holes were compared with 18 photoemission values from three groups, mostly of simple oxides on GaN. A change of insulator within one group's values was 0.63 eV off, against 1.03 eV for predicting no change, but among the metal oxides alone it was hardly better than predicting no change. Barriers for electrons failed the same check (1.6 eV off, no better than no change), and oxynitrides, the interface's own dipole and the other properties are unchecked.", "properties": {"barrier for holes": {"bar": "missed, with an error in a change of 0.63 eV, where 0.5 was allowed and predicting no change gives 1.03", "least_change_taken_as_resolved": "0.65 eV"}}, "failed": {"barrier for electrons": "an error in a change of 1.63 eV, against a bar of 0.50 and 1.60 for predicting no change"}}, "known_limit": "Against 12 measured cases on GaN and SiC, ten of this method's conduction edges were within about 0.8 eV, as often high as low. MgO's was about 3 eV too low, and that of an oxide of Al and Ti 1.5 eV too high. So a change in the barrier for electrons between insulators was no better than predicting none.", "caveats": ["By our own rule, a cell is partly crystallised if its cations' strongest Bragg peak is over half a perfect crystal's. Glassy ones have 0.15 to 0.4 of it, and some lie between.", "The hybrid's gaps of these glasses can miss those of real films by about 2 eV either way. Silica's is 9.9 eV against a measured 8.9 (Afanas'ev and Stesmans, 2000), and MgO's barriers on GaN are 2.3 eV for holes and 0.1 for electrons, against a measured 1.2 and 2.8 (Supardan and colleagues, 2019)."], "quench_ps": 13.8, "partly_crystallised": false, "strongest_bragg_peak_of_the_cations": 0.33, "barriers_ev": {"electrons": -0.055, "holes": 3.261}, "r2scan_gap_at_one_k_point_ev": 2.074, "largest_force_left_ev_angstrom": 0.398, "structure_from_learned_potential": {"lattice_angstrom": [[9.228, 5.328, 0.0], [-9.228, 5.328, 0.0], [0.0, 0.0, 47.338]], "sites_fractional": [["Si", 0.9997, 0.4923, 0.5805], ["Si", 0.1669, 0.8353, 0.5803], ["Si", 0.0001, 0.0025, 0.5798], ["Si", 0.173, 0.3341, 0.5779], ["Si", 0.333, 0.6677, 0.5781], ["Si", 0.3342, 0.1678, 0.5789], ["Si", 0.5011, 0.5002, 0.5786], ["Si", 0.668, 0.8346, 0.5795], ["Si", 0.5003, 0.0019, 0.579], ["Si", 0.6661, 0.3329, 0.58], ["Si", 0.8413, 0.6682, 0.5805], ["Si", 0.8296, 0.1613, 0.578], ["C", 0.1647, 0.6652, 0.5665], ["C", 0.3343, 0.0013, 0.5661], ["C", 0.1696, 0.1673, 0.5653], ["C", 0.336, 0.5028, 0.565], ["C", 0.5005, 0.8347, 0.566], ["C", 0.5005, 0.3335, 0.5655], ["C", 0.67, 0.6675, 0.567], ["C", 0.832, 0.9979, 0.5651], ["C", 0.6661, 0.1672, 0.5654], ["C", 0.8347, 0.4976, 0.5666], ["C", 0.002, 0.8357, 0.5659], ["C", 0.0012, 0.3284, 0.5661], ["Si", 0.1656, 0.6664, 0.5263], ["Si", 0.3332, 0.0003, 0.5261], ["Si", 0.1671, 0.1664, 0.5257], ["Si", 0.3338, 0.5005, 0.5254], ["Si", 0.5002, 0.8339, 0.5259], ["Si", 0.5001, 0.3332, 0.5258], ["Si", 0.6678, 0.6671, 0.5265], ["Si", 0.8331, 0.9993, 0.5257], ["Si", 0.6664, 0.167, 0.5258], ["Si", 0.8336, 0.4996, 0.5265], ["Si", 0.0002, 0.8336, 0.5263], ["Si", 0.0, 0.3324, 0.526], ["C", 0.1667, 0.5, 0.5125], ["C", 0.3333, 0.8333, 0.5125], ["C", 0.1667, 1.0, 0.5125], ["C", 0.3333, 0.3333, 0.5125], ["C", 0.5, 0.6667, 0.5125], ["C", 0.5, 0.1667, 0.5125], ["C", 0.6667, 0.5, 0.5125], ["C", 0.8333, 0.8333, 0.5125], ["C", 0.6667, 1.0, 0.5125], ["C", 0.8333, 0.3333, 0.5125], ["C", 0.0, 0.6667, 0.5125], ["C", 0.0, 0.1667, 0.5125], ["Si", 0.1667, 0.5, 0.4725], ["Si", 0.3333, 0.8333, 0.4725], ["Si", 0.1667, 1.0, 0.4725], ["Si", 0.3333, 0.3333, 0.4725], ["Si", 0.5, 0.6667, 0.4725], ["Si", 0.5, 0.1667, 0.4725], ["Si", 0.6667, 0.5, 0.4725], ["Si", 0.8333, 0.8333, 0.4725], ["Si", 0.6667, 1.0, 0.4725], ["Si", 0.8333, 0.3333, 0.4725], ["Si", 0.0, 0.6667, 0.4725], ["Si", 0.0, 0.1667, 0.4725], ["C", 0.1667, 0.6667, 0.4592], ["C", 0.3333, 0.0, 0.4592], ["C", 0.1667, 0.1667, 0.4592], ["C", 0.3333, 0.5, 0.4592], ["C", 0.5, 0.8333, 0.4592], ["C", 0.5, 0.3333, 0.4592], ["C", 0.6667, 0.6667, 0.4592], ["C", 0.8333, 0.0, 0.4592], ["C", 0.6667, 0.1667, 0.4592], ["C", 0.8333, 0.5, 0.4592], ["C", 0.0, 0.8333, 0.4592], ["C", 0.0, 0.3333, 0.4592], ["Si", 0.1667, 0.6667, 0.4193], ["Si", 0.3333, 0.0, 0.4193], ["Si", 0.1667, 0.1667, 0.4193], ["Si", 0.3333, 0.5, 0.4193], ["Si", 0.5, 0.8333, 0.4193], ["Si", 0.5, 0.3333, 0.4193], ["Si", 0.6667, 0.6667, 0.4193], ["Si", 0.8333, 0.0, 0.4193], ["Si", 0.6667, 0.1667, 0.4193], ["Si", 0.8333, 0.5, 0.4193], ["Si", 0.0, 0.8333, 0.4193], ["Si", 0.0, 0.3333, 0.4193], ["C", 1.0, 0.5, 0.4062], ["C", 0.1667, 0.8333, 0.4062], ["C", 0.0, 0.0, 0.4062], ["C", 0.1667, 0.3333, 0.4062], ["C", 0.3333, 0.6667, 0.4062], ["C", 0.3333, 0.1667, 0.4062], ["C", 0.5, 0.5, 0.4062], ["C", 0.6667, 0.8333, 0.4062], ["C", 0.5, 1.0, 0.4062], ["C", 0.6667, 0.3333, 0.4062], ["C", 0.8333, 0.6667, 0.4062], ["C", 0.8333, 0.1667, 0.4062], ["Si", 1.0, 0.5, 0.3662], ["Si", 0.1667, 0.8333, 0.3662], ["Si", 0.0, 0.0, 0.3662], ["Si", 0.1667, 0.3333, 0.3662], ["Si", 0.3333, 0.6667, 0.3662], ["Si", 0.3333, 0.1667, 0.3662], ["Si", 0.5, 0.5, 0.3662], ["Si", 0.6667, 0.8333, 0.3662], ["Si", 0.5, 1.0, 0.3662], ["Si", 0.6667, 0.3333, 0.3662], ["Si", 0.8333, 0.6667, 0.3662], ["Si", 0.8333, 0.1667, 0.3662], ["C", 0.1667, 0.6667, 0.3528], ["C", 0.3333, 0.0, 0.3528], ["C", 0.1667, 0.1667, 0.3528], ["C", 0.3333, 0.5, 0.3528], ["C", 0.5, 0.8333, 0.3528], ["C", 0.5, 0.3333, 0.3528], ["C", 0.6667, 0.6667, 0.3528], ["C", 0.8333, 0.0, 0.3528], ["C", 0.6667, 0.1667, 0.3528], ["C", 0.8333, 0.5, 0.3528], ["C", 0.0, 0.8333, 0.3528], ["C", 0.0, 0.3333, 0.3528], ["H", 0.1667, 0.6667, 0.3302], ["H", 0.3333, 0.0, 0.3302], ["H", 0.1667, 0.1667, 0.3302], ["H", 0.3333, 0.5, 0.3302], ["H", 0.5, 0.8333, 0.3302], ["H", 0.5, 0.3333, 0.3302], ["H", 0.6667, 0.6667, 0.3302], ["H", 0.8333, 0.0, 0.3302], ["H", 0.6667, 0.1667, 0.3302], ["H", 0.8333, 0.5, 0.3302], ["H", 0.0, 0.8333, 0.3302], ["H", 0.0, 0.3333, 0.3302], ["Si", 0.9978, 0.499, 0.0002], ["Si", 0.1575, 0.8271, 0.9989], ["Si", 0.9955, 0.9964, 0.0006], ["Si", 0.168, 0.3368, 0.9996], ["Si", 0.3434, 0.6725, 0.9998], ["Si", 0.3285, 0.1632, 0.0002], ["Si", 0.4965, 0.4969, 0.0018], ["Si", 0.6655, 0.8356, 0.9998], ["Si", 0.4985, 0.0001, 0.9979], ["Si", 0.6677, 0.3327, 0.0014], ["Si", 0.8306, 0.6668, 0.9992], ["Si", 0.8393, 0.168, 0.9983], ["C", 0.1685, 0.6663, 0.0124], ["C", 0.3293, 0.9967, 0.012], ["C", 0.1643, 0.1662, 0.0127], ["C", 0.3339, 0.501, 0.0139], ["C", 0.5024, 0.8391, 0.0138], ["C", 0.4979, 0.3296, 0.0135], ["C", 0.6641, 0.6656, 0.0128], ["C", 0.8328, 0.0004, 0.0136], ["C", 0.6681, 0.1661, 0.012], ["C", 0.8313, 0.501, 0.0133], ["C", 0.9957, 0.8305, 0.0137], ["C", 0.0006, 0.3339, 0.0134], ["Si", 0.1674, 0.6668, 0.0526], ["Si", 0.3325, 0.9989, 0.0525], ["Si", 0.166, 0.1665, 0.0529], ["Si", 0.3332, 0.5004, 0.0534], ["Si", 0.5004, 0.8348, 0.0531], ["Si", 0.4995, 0.3324, 0.0535], ["Si", 0.6665, 0.6669, 0.053], ["Si", 0.8331, 0.0003, 0.053], ["Si", 0.6671, 0.166, 0.0526], ["Si", 0.8331, 0.5005, 0.0532], ["Si", 0.9991, 0.8326, 0.0532], ["Si", 0.0001, 0.3332, 0.0529], ["C", 0.1667, 0.5, 0.0664], ["C", 0.3333, 0.8333, 0.0664], ["C", 0.1667, 1.0, 0.0664], ["C", 0.3333, 0.3333, 0.0664], ["C", 0.5, 0.6667, 0.0664], ["C", 0.5, 0.1667, 0.0664], ["C", 0.6667, 0.5, 0.0664], ["C", 0.8333, 0.8333, 0.0664], ["C", 0.6667, 1.0, 0.0664], ["C", 0.8333, 0.3333, 0.0664], ["C", 0.0, 0.6667, 0.0664], ["C", 0.0, 0.1667, 0.0664], ["Si", 0.1667, 0.5, 0.1064], ["Si", 0.3333, 0.8333, 0.1064], ["Si", 0.1667, 1.0, 0.1064], ["Si", 0.3333, 0.3333, 0.1064], ["Si", 0.5, 0.6667, 0.1064], ["Si", 0.5, 0.1667, 0.1064], ["Si", 0.6667, 0.5, 0.1064], ["Si", 0.8333, 0.8333, 0.1064], ["Si", 0.6667, 1.0, 0.1064], ["Si", 0.8333, 0.3333, 0.1064], ["Si", 0.0, 0.6667, 0.1064], ["Si", 0.0, 0.1667, 0.1064], ["C", 0.1667, 0.6667, 0.1197], ["C", 0.3333, 0.0, 0.1197], ["C", 0.1667, 0.1667, 0.1197], ["C", 0.3333, 0.5, 0.1197], ["C", 0.5, 0.8333, 0.1197], ["C", 0.5, 0.3333, 0.1197], ["C", 0.6667, 0.6667, 0.1197], ["C", 0.8333, 0.0, 0.1197], ["C", 0.6667, 0.1667, 0.1197], ["C", 0.8333, 0.5, 0.1197], ["C", 0.0, 0.8333, 0.1197], ["C", 0.0, 0.3333, 0.1197], ["Si", 0.1667, 0.6667, 0.1596], ["Si", 0.3333, 0.0, 0.1596], ["Si", 0.1667, 0.1667, 0.1596], ["Si", 0.3333, 0.5, 0.1596], ["Si", 0.5, 0.8333, 0.1596], ["Si", 0.5, 0.3333, 0.1596], ["Si", 0.6667, 0.6667, 0.1596], ["Si", 0.8333, 0.0, 0.1596], ["Si", 0.6667, 0.1667, 0.1596], ["Si", 0.8333, 0.5, 0.1596], ["Si", 0.0, 0.8333, 0.1596], ["Si", 0.0, 0.3333, 0.1596], ["C", 1.0, 0.5, 0.1728], ["C", 0.1667, 0.8333, 0.1728], ["C", 0.0, 0.0, 0.1728], ["C", 0.1667, 0.3333, 0.1728], ["C", 0.3333, 0.6667, 0.1728], ["C", 0.3333, 0.1667, 0.1728], ["C", 0.5, 0.5, 0.1728], ["C", 0.6667, 0.8333, 0.1728], ["C", 0.5, 1.0, 0.1728], ["C", 0.6667, 0.3333, 0.1728], ["C", 0.8333, 0.6667, 0.1728], ["C", 0.8333, 0.1667, 0.1728], ["Si", 1.0, 0.5, 0.2128], ["Si", 0.1667, 0.8333, 0.2128], ["Si", 0.0, 0.0, 0.2128], ["Si", 0.1667, 0.3333, 0.2128], ["Si", 0.3333, 0.6667, 0.2128], ["Si", 0.3333, 0.1667, 0.2128], ["Si", 0.5, 0.5, 0.2128], ["Si", 0.6667, 0.8333, 0.2128], ["Si", 0.5, 1.0, 0.2128], ["Si", 0.6667, 0.3333, 0.2128], ["Si", 0.8333, 0.6667, 0.2128], ["Si", 0.8333, 0.1667, 0.2128], ["C", 0.1667, 0.6667, 0.2261], ["C", 0.3333, 0.0, 0.2261], ["C", 0.1667, 0.1667, 0.2261], ["C", 0.3333, 0.5, 0.2261], ["C", 0.5, 0.8333, 0.2261], ["C", 0.5, 0.3333, 0.2261], ["C", 0.6667, 0.6667, 0.2261], ["C", 0.8333, 0.0, 0.2261], ["C", 0.6667, 0.1667, 0.2261], ["C", 0.8333, 0.5, 0.2261], ["C", 0.0, 0.8333, 0.2261], ["C", 0.0, 0.3333, 0.2261], ["H", 0.1667, 0.6667, 0.2487], ["H", 0.3333, 0.0, 0.2487], ["H", 0.1667, 0.1667, 0.2487], ["H", 0.3333, 0.5, 0.2487], ["H", 0.5, 0.8333, 0.2487], ["H", 0.5, 0.3333, 0.2487], ["H", 0.6667, 0.6667, 0.2487], ["H", 0.8333, 0.0, 0.2487], ["H", 0.6667, 0.1667, 0.2487], ["H", 0.8333, 0.5, 0.2487], ["H", 0.0, 0.8333, 0.2487], ["H", 0.0, 0.3333, 0.2487], ["Ca", 0.0002, 0.1243, 0.7031], ["O", 0.0029, 0.0221, 0.6131], ["O", 0.8273, 0.3541, 0.8317], ["O", 0.1719, 0.8437, 0.6143], ["O", 0.8624, 0.768, 0.7932], ["Ca", 0.0738, 0.7624, 0.7809], ["Ta", 0.5615, 0.1578, 0.8884], ["O", 0.9852, 0.4965, 0.9664], ["O", 0.0992, 0.9893, 0.9168], ["O", 0.6986, 0.3481, 0.7788], ["O", 0.7912, 0.8474, 0.9189], ["O", 0.8837, 0.7755, 0.8594], ["Ta", 0.0221, 0.4952, 0.8276], ["O", 0.597, 0.4629, 0.9167], ["O", 0.3578, 0.0373, 0.6665], ["O", 0.9374, 0.2236, 0.7578], ["Ta", 0.3769, 0.7693, 0.7679], ["O", 0.3867, 0.5144, 0.662], ["O", 0.6048, 0.103, 0.8102], ["O", 0.7534, 0.7183, 0.6741], ["O", 0.8549, 0.8886, 0.7239], ["O", 0.4926, 0.3223, 0.6582], ["O", 0.6482, 0.3222, 0.6144], ["O", 0.1771, 0.3477, 0.9655], ["O", 0.1611, 0.4424, 0.8413], ["Ca", 0.6795, 0.5409, 0.6429], ["O", 0.3351, 0.7956, 0.8046], ["O", 0.175, 0.0033, 0.7676], ["O", 0.328, 0.5868, 0.9022], ["O", 0.8108, 0.1444, 0.6126], ["O", 0.0777, 0.5113, 0.7338], ["Ca", 0.5483, 0.6588, 0.9341], ["Ta", 0.6389, 0.4132, 0.7465], ["Ta", 0.506, 0.1552, 0.6424], ["O", 0.5325, 0.85, 0.6644], ["Ca", 0.5166, 0.8898, 0.8354], ["O", 0.6589, 0.1458, 0.6593], ["Ta", 0.171, 0.4406, 0.8837], ["O", 0.5336, 0.2324, 0.8548], ["O", 0.0295, 0.3799, 0.9115], ["Ca", 0.0498, 0.1831, 0.9343], ["O", 0.5048, 0.0126, 0.6141], ["Ca", 0.004, 0.2789, 0.6403], ["O", 0.569, 0.5207, 0.7651], ["O", 0.3354, 0.1719, 0.9647], ["Ca", 0.4274, 0.4908, 0.8014], ["O", 0.8302, 0.6739, 0.9641], ["O", 0.4328, 0.2511, 0.803], ["Ca", 0.2946, 0.0188, 0.7155], ["Ca", 0.13, 0.9868, 0.6448], ["Ca", 0.2151, 0.1002, 0.8744], ["O", 0.4959, 0.0047, 0.9632], ["Ca", 0.7112, 0.7668, 0.7586], ["O", 0.9867, 0.9847, 0.9659], ["Ta", 0.8807, 0.7559, 0.7019], ["O", 0.1783, 0.2142, 0.6628], ["O", 0.9162, 0.5826, 0.6839], ["O", 0.6621, 0.3389, 0.965], ["O", 0.1497, 0.0542, 0.8282], ["Ca", 0.7085, 0.1429, 0.7618], ["O", 0.7589, 0.3287, 0.7257], ["Ta", 0.3749, 0.6781, 0.6517], ["Ta", 0.1249, 0.3791, 0.7561], ["Ta", 0.2309, 0.1417, 0.7951], ["O", 0.3383, 0.175, 0.6149], ["Ta", 0.9329, 0.4446, 0.7065], ["O", 0.0028, 0.4705, 0.6144], ["O", 0.372, 0.6794, 0.9662], ["O", 0.7998, 0.6044, 0.7321], ["O", 0.0614, 0.5089, 0.7901], ["O", 0.9599, 0.6922, 0.91], ["Ta", 0.3361, 0.3386, 0.641], ["O", 0.4264, 0.1697, 0.9129], ["O", 0.4903, 0.476, 0.9663], ["O", 0.1313, 0.8183, 0.9648], ["O", 0.852, 0.1663, 0.9641], ["O", 0.6631, 0.8366, 0.966], ["O", 0.0707, 0.9006, 0.6915], ["O", 0.8524, 0.04, 0.6633], ["Ta", 0.9381, 0.8361, 0.9361], ["O", 0.4782, 0.2536, 0.7332], ["Ta", 0.7658, 0.6972, 0.8268], ["O", 0.1997, 0.3431, 0.6125], ["Ca", 0.6799, 0.0107, 0.938], ["O", 0.0137, 0.673, 0.8288], ["O", 0.0591, 0.5629, 0.8716], ["Ta", 0.5077, 0.332, 0.9446], ["O", 0.5313, 0.9752, 0.8825], ["O", 0.3373, 0.6712, 0.6131], ["O", 0.665, 0.4968, 0.8253], ["O", 0.6107, 0.7325, 0.8242], ["O", 0.5769, 0.8863, 0.7622], ["Ca", 0.1809, 0.5411, 0.9443], ["Ca", 0.2944, 0.962, 0.937], ["O", 0.1841, 0.3083, 0.7283], ["Ta", 0.0331, 0.7281, 0.8717], ["O", 0.9669, 0.3224, 0.6857], ["Ca", 0.8531, 0.4609, 0.9297], ["O", 0.2728, 0.8266, 0.7457], ["O", 0.4915, 0.49, 0.6131], ["O", 0.8572, 0.6651, 0.6144], ["O", 0.3267, 0.573, 0.7667], ["O", 0.6635, 0.8468, 0.6142], ["O", 0.1937, 0.2816, 0.8895], ["Ca", 0.0379, 0.6514, 0.6407], ["O", 0.1989, 0.2987, 0.7882], ["Ta", 0.6974, 0.9973, 0.6421], ["Ta", 0.6267, 0.2834, 0.8171], ["O", 0.7275, 0.2413, 0.9084], ["O", 0.2113, 0.8827, 0.8751], ["O", 0.2145, 0.6531, 0.6686]]}, "structure_after_r2scan": {"lattice_angstrom": [[9.228, 5.328, 0.0], [-9.228, 5.328, 0.0], [0.0, 0.0, 47.338]], "sites_fractional": [["Si", 0.9986, 0.4934, 0.5804], ["Si", 0.1635, 0.8325, 0.5811], ["Si", 0.9998, 0.0014, 0.5801], ["Si", 0.1714, 0.3341, 0.5776], ["Si", 0.3319, 0.6672, 0.5778], ["Si", 0.3334, 0.1681, 0.5784], ["Si", 0.499, 0.4993, 0.5768], ["Si", 0.6675, 0.8336, 0.5796], ["Si", 0.5003, 0.0023, 0.5793], ["Si", 0.6659, 0.3323, 0.5786], ["Si", 0.8352, 0.6641, 0.5795], ["Si", 0.8291, 0.1611, 0.5776], ["C", 0.1641, 0.6653, 0.5667], ["C", 0.3322, 0.9995, 0.567], ["C", 0.1682, 0.1668, 0.5653], ["C", 0.3337, 0.5026, 0.5646], ["C", 0.5003, 0.8347, 0.5665], ["C", 0.4995, 0.3326, 0.5649], ["C", 0.6677, 0.6672, 0.5663], ["C", 0.8319, 0.9973, 0.5654], ["C", 0.6655, 0.1659, 0.5651], ["C", 0.8342, 0.4972, 0.566], ["C", 0.9997, 0.8335, 0.5663], ["C", 0.0, 0.3289, 0.5663], ["Si", 0.1654, 0.6664, 0.5263], ["Si", 0.3327, 0.9997, 0.5263], ["Si", 0.1668, 0.1663, 0.5257], ["Si", 0.3331, 0.5005, 0.5251], ["Si", 0.5003, 0.834, 0.526], ["Si", 0.4998, 0.3328, 0.5254], ["Si", 0.6675, 0.6674, 0.526], ["Si", 0.833, 0.9989, 0.5258], ["Si", 0.6662, 0.1665, 0.5256], ["Si", 0.8338, 0.4995, 0.5261], ["Si", 0.0, 0.8333, 0.5264], ["Si", 0.9998, 0.3324, 0.5259], ["C", 0.1667, 0.5, 0.5125], ["C", 0.3333, 0.8333, 0.5125], ["C", 0.1667, 1.0, 0.5125], ["C", 0.3333, 0.3333, 0.5125], ["C", 0.5, 0.6667, 0.5125], ["C", 0.5, 0.1667, 0.5125], ["C", 0.6667, 0.5, 0.5125], ["C", 0.8333, 0.8333, 0.5125], ["C", 0.6667, 1.0, 0.5125], ["C", 0.8333, 0.3333, 0.5125], ["C", 0.0, 0.6667, 0.5125], ["C", 0.0, 0.1667, 0.5125], ["Si", 0.1667, 0.5, 0.4725], ["Si", 0.3333, 0.8333, 0.4725], ["Si", 0.1667, 1.0, 0.4725], ["Si", 0.3333, 0.3333, 0.4725], ["Si", 0.5, 0.6667, 0.4725], ["Si", 0.5, 0.1667, 0.4725], ["Si", 0.6667, 0.5, 0.4725], ["Si", 0.8333, 0.8333, 0.4725], ["Si", 0.6667, 1.0, 0.4725], ["Si", 0.8333, 0.3333, 0.4725], ["Si", 0.0, 0.6667, 0.4725], ["Si", 0.0, 0.1667, 0.4725], ["C", 0.1667, 0.6667, 0.4592], ["C", 0.3333, 0.0, 0.4592], ["C", 0.1667, 0.1667, 0.4592], ["C", 0.3333, 0.5, 0.4592], ["C", 0.5, 0.8333, 0.4592], ["C", 0.5, 0.3333, 0.4592], ["C", 0.6667, 0.6667, 0.4592], ["C", 0.8333, 0.0, 0.4592], ["C", 0.6667, 0.1667, 0.4592], ["C", 0.8333, 0.5, 0.4592], ["C", 0.0, 0.8333, 0.4592], ["C", 0.0, 0.3333, 0.4592], ["Si", 0.1667, 0.6667, 0.4193], ["Si", 0.3333, 0.0, 0.4193], ["Si", 0.1667, 0.1667, 0.4193], ["Si", 0.3333, 0.5, 0.4193], ["Si", 0.5, 0.8333, 0.4193], ["Si", 0.5, 0.3333, 0.4193], ["Si", 0.6667, 0.6667, 0.4193], ["Si", 0.8333, 0.0, 0.4193], ["Si", 0.6667, 0.1667, 0.4193], ["Si", 0.8333, 0.5, 0.4193], ["Si", 0.0, 0.8333, 0.4193], ["Si", 0.0, 0.3333, 0.4193], ["C", 1.0, 0.5, 0.4062], ["C", 0.1667, 0.8333, 0.4062], ["C", 0.0, 0.0, 0.4062], ["C", 0.1667, 0.3333, 0.4062], ["C", 0.3333, 0.6667, 0.4062], ["C", 0.3333, 0.1667, 0.4062], ["C", 0.5, 0.5, 0.4062], ["C", 0.6667, 0.8333, 0.4062], ["C", 0.5, 1.0, 0.4062], ["C", 0.6667, 0.3333, 0.4062], ["C", 0.8333, 0.6667, 0.4062], ["C", 0.8333, 0.1667, 0.4062], ["Si", 1.0, 0.5, 0.3662], ["Si", 0.1667, 0.8333, 0.3662], ["Si", 0.0, 0.0, 0.3662], ["Si", 0.1667, 0.3333, 0.3662], ["Si", 0.3333, 0.6667, 0.3662], ["Si", 0.3333, 0.1667, 0.3662], ["Si", 0.5, 0.5, 0.3662], ["Si", 0.6667, 0.8333, 0.3662], ["Si", 0.5, 1.0, 0.3662], ["Si", 0.6667, 0.3333, 0.3662], ["Si", 0.8333, 0.6667, 0.3662], ["Si", 0.8333, 0.1667, 0.3662], ["C", 0.1667, 0.6667, 0.3528], ["C", 0.3333, 0.0, 0.3528], ["C", 0.1667, 0.1667, 0.3528], ["C", 0.3333, 0.5, 0.3528], ["C", 0.5, 0.8333, 0.3528], ["C", 0.5, 0.3333, 0.3528], ["C", 0.6667, 0.6667, 0.3528], ["C", 0.8333, 0.0, 0.3528], ["C", 0.6667, 0.1667, 0.3528], ["C", 0.8333, 0.5, 0.3528], ["C", 0.0, 0.8333, 0.3528], ["C", 0.0, 0.3333, 0.3528], ["H", 0.1667, 0.6667, 0.3302], ["H", 0.3333, 0.0, 0.3302], ["H", 0.1667, 0.1667, 0.3302], ["H", 0.3333, 0.5, 0.3302], ["H", 0.5, 0.8333, 0.3302], ["H", 0.5, 0.3333, 0.3302], ["H", 0.6667, 0.6667, 0.3302], ["H", 0.8333, 0.0, 0.3302], ["H", 0.6667, 0.1667, 0.3302], ["H", 0.8333, 0.5, 0.3302], ["H", 0.0, 0.8333, 0.3302], ["H", 0.0, 0.3333, 0.3302], ["Si", 0.9995, 0.4989, 0.9999], ["Si", 0.158, 0.8291, 0.9988], ["Si", 0.9948, 0.9963, 0.0015], ["Si", 0.1675, 0.336, 0.9997], ["Si", 0.3411, 0.672, 0.9994], ["Si", 0.3285, 0.1633, 0.0003], ["Si", 0.4956, 0.4966, 0.0018], ["Si", 0.6646, 0.8349, 1.0], ["Si", 0.4974, 0.9992, 0.9984], ["Si", 0.6663, 0.3316, 0.0021], ["Si", 0.8308, 0.6661, 0.9996], ["Si", 0.8382, 0.1671, 0.999], ["C", 0.1678, 0.6674, 0.0121], ["C", 0.329, 0.997, 0.012], ["C", 0.1642, 0.1658, 0.0127], ["C", 0.3332, 0.5009, 0.0137], ["C", 0.501, 0.8374, 0.0137], ["C", 0.4975, 0.3299, 0.0137], ["C", 0.664, 0.665, 0.0126], ["C", 0.8318, 0.9995, 0.0139], ["C", 0.6673, 0.1653, 0.0122], ["C", 0.8321, 0.5002, 0.013], ["C", 0.9957, 0.8305, 0.0138], ["C", 0.0005, 0.3338, 0.0134], ["Si", 0.1674, 0.667, 0.0525], ["Si", 0.3323, 0.9988, 0.0526], ["Si", 0.1661, 0.1665, 0.0531], ["Si", 0.333, 0.5004, 0.0533], ["Si", 0.5001, 0.8344, 0.0531], ["Si", 0.4992, 0.3324, 0.0536], ["Si", 0.6663, 0.6666, 0.053], ["Si", 0.8328, 0.0001, 0.0533], ["Si", 0.667, 0.1658, 0.0528], ["Si", 0.8334, 0.5003, 0.0532], ["Si", 0.9991, 0.8324, 0.0533], ["Si", 0.0001, 0.3333, 0.053], ["C", 0.1667, 0.5, 0.0664], ["C", 0.3333, 0.8333, 0.0664], ["C", 0.1667, 1.0, 0.0664], ["C", 0.3333, 0.3333, 0.0664], ["C", 0.5, 0.6667, 0.0664], ["C", 0.5, 0.1667, 0.0664], ["C", 0.6667, 0.5, 0.0664], ["C", 0.8333, 0.8333, 0.0664], ["C", 0.6667, 1.0, 0.0664], ["C", 0.8333, 0.3333, 0.0664], ["C", 0.0, 0.6667, 0.0664], ["C", 0.0, 0.1667, 0.0664], ["Si", 0.1667, 0.5, 0.1064], ["Si", 0.3333, 0.8333, 0.1064], ["Si", 0.1667, 1.0, 0.1064], ["Si", 0.3333, 0.3333, 0.1064], ["Si", 0.5, 0.6667, 0.1064], ["Si", 0.5, 0.1667, 0.1064], ["Si", 0.6667, 0.5, 0.1064], ["Si", 0.8333, 0.8333, 0.1064], ["Si", 0.6667, 1.0, 0.1064], ["Si", 0.8333, 0.3333, 0.1064], ["Si", 0.0, 0.6667, 0.1064], ["Si", 0.0, 0.1667, 0.1064], ["C", 0.1667, 0.6667, 0.1197], ["C", 0.3333, 0.0, 0.1197], ["C", 0.1667, 0.1667, 0.1197], ["C", 0.3333, 0.5, 0.1197], ["C", 0.5, 0.8333, 0.1197], ["C", 0.5, 0.3333, 0.1197], ["C", 0.6667, 0.6667, 0.1197], ["C", 0.8333, 0.0, 0.1197], ["C", 0.6667, 0.1667, 0.1197], ["C", 0.8333, 0.5, 0.1197], ["C", 0.0, 0.8333, 0.1197], ["C", 0.0, 0.3333, 0.1197], ["Si", 0.1667, 0.6667, 0.1596], ["Si", 0.3333, 0.0, 0.1596], ["Si", 0.1667, 0.1667, 0.1596], ["Si", 0.3333, 0.5, 0.1596], ["Si", 0.5, 0.8333, 0.1596], ["Si", 0.5, 0.3333, 0.1596], ["Si", 0.6667, 0.6667, 0.1596], ["Si", 0.8333, 0.0, 0.1596], ["Si", 0.6667, 0.1667, 0.1596], ["Si", 0.8333, 0.5, 0.1596], ["Si", 0.0, 0.8333, 0.1596], ["Si", 0.0, 0.3333, 0.1596], ["C", 1.0, 0.5, 0.1728], ["C", 0.1667, 0.8333, 0.1728], ["C", 0.0, 0.0, 0.1728], ["C", 0.1667, 0.3333, 0.1728], ["C", 0.3333, 0.6667, 0.1728], ["C", 0.3333, 0.1667, 0.1728], ["C", 0.5, 0.5, 0.1728], ["C", 0.6667, 0.8333, 0.1728], ["C", 0.5, 1.0, 0.1728], ["C", 0.6667, 0.3333, 0.1728], ["C", 0.8333, 0.6667, 0.1728], ["C", 0.8333, 0.1667, 0.1728], ["Si", 1.0, 0.5, 0.2128], ["Si", 0.1667, 0.8333, 0.2128], ["Si", 0.0, 0.0, 0.2128], ["Si", 0.1667, 0.3333, 0.2128], ["Si", 0.3333, 0.6667, 0.2128], ["Si", 0.3333, 0.1667, 0.2128], ["Si", 0.5, 0.5, 0.2128], ["Si", 0.6667, 0.8333, 0.2128], ["Si", 0.5, 1.0, 0.2128], ["Si", 0.6667, 0.3333, 0.2128], ["Si", 0.8333, 0.6667, 0.2128], ["Si", 0.8333, 0.1667, 0.2128], ["C", 0.1667, 0.6667, 0.2261], ["C", 0.3333, 0.0, 0.2261], ["C", 0.1667, 0.1667, 0.2261], ["C", 0.3333, 0.5, 0.2261], ["C", 0.5, 0.8333, 0.2261], ["C", 0.5, 0.3333, 0.2261], ["C", 0.6667, 0.6667, 0.2261], ["C", 0.8333, 0.0, 0.2261], ["C", 0.6667, 0.1667, 0.2261], ["C", 0.8333, 0.5, 0.2261], ["C", 0.0, 0.8333, 0.2261], ["C", 0.0, 0.3333, 0.2261], ["H", 0.1667, 0.6667, 0.2487], ["H", 0.3333, 0.0, 0.2487], ["H", 0.1667, 0.1667, 0.2487], ["H", 0.3333, 0.5, 0.2487], ["H", 0.5, 0.8333, 0.2487], ["H", 0.5, 0.3333, 0.2487], ["H", 0.6667, 0.6667, 0.2487], ["H", 0.8333, 0.0, 0.2487], ["H", 0.6667, 0.1667, 0.2487], ["H", 0.8333, 0.5, 0.2487], ["H", 0.0, 0.8333, 0.2487], ["H", 0.0, 0.3333, 0.2487], ["Ca", 0.027, 0.1409, 0.702], ["O", 0.0053, 0.0189, 0.6135], ["O", 0.9137, 0.3952, 0.8248], ["O", 0.1602, 0.8327, 0.6156], ["O", 0.9178, 0.8002, 0.7904], ["Ca", 0.1524, 0.8362, 0.7867], ["Ta", 0.5954, 0.1796, 0.8899], ["O", 0.9943, 0.4976, 0.9658], ["O", 0.104, 0.9988, 0.9175], ["O", 0.7334, 0.3492, 0.7778], ["O", 0.802, 0.8438, 0.9192], ["O", 0.9516, 0.8253, 0.8598], ["Ta", 0.1007, 0.5508, 0.8246], ["O", 0.615, 0.4677, 0.9183], ["O", 0.3664, 0.0558, 0.6657], ["O", 0.0034, 0.2714, 0.7626], ["Ta", 0.4066, 0.7791, 0.7723], ["O", 0.4047, 0.5336, 0.6595], ["O", 0.6772, 0.134, 0.8135], ["O", 0.8521, 0.7793, 0.6664], ["O", 0.8649, 0.9136, 0.7228], ["O", 0.5084, 0.3442, 0.6562], ["O", 0.6482, 0.3166, 0.6128], ["O", 0.1758, 0.3444, 0.9655], ["O", 0.2404, 0.4997, 0.8382], ["Ca", 0.6621, 0.614, 0.6422], ["O", 0.387, 0.83, 0.8092], ["O", 0.2749, 0.0663, 0.7655], ["O", 0.3615, 0.5816, 0.9032], ["O", 0.8122, 0.1439, 0.6125], ["O", 0.1798, 0.5349, 0.7313], ["Ca", 0.5656, 0.6608, 0.9345], ["Ta", 0.6964, 0.4436, 0.7448], ["Ta", 0.5188, 0.1723, 0.6416], ["O", 0.5258, 0.8471, 0.6635], ["Ca", 0.5826, 0.9191, 0.8364], ["O", 0.6645, 0.1527, 0.6595], ["Ta", 0.2136, 0.452, 0.8806], ["O", 0.6479, 0.2956, 0.8581], ["O", 0.0631, 0.3725, 0.9065], ["Ca", 0.0392, 0.1797, 0.9362], ["O", 0.5084, 0.0153, 0.6147], ["Ca", 0.003, 0.2875, 0.6403], ["O", 0.6218, 0.527, 0.7705], ["O", 0.336, 0.1706, 0.9647], ["Ca", 0.4908, 0.5198, 0.8072], ["O", 0.8333, 0.6709, 0.9641], ["O", 0.4971, 0.2804, 0.8108], ["Ca", 0.3386, 0.0758, 0.7153], ["Ca", 0.1335, 0.9911, 0.6456], ["Ca", 0.1717, 0.0683, 0.8716], ["O", 0.4947, 0.0048, 0.9637], ["Ca", 0.7291, 0.7687, 0.7575], ["O", 0.9855, 0.9846, 0.9666], ["Ta", 0.9214, 0.7965, 0.7017], ["O", 0.1871, 0.229, 0.6625], ["O", 0.9943, 0.6557, 0.6926], ["O", 0.6578, 0.3356, 0.9658], ["O", 0.1956, 0.0438, 0.8231], ["Ca", 0.7653, 0.1572, 0.766], ["O", 0.8687, 0.4321, 0.7302], ["Ta", 0.3614, 0.6786, 0.6517], ["Ta", 0.1971, 0.3958, 0.756], ["Ta", 0.3065, 0.177, 0.7965], ["O", 0.3395, 0.1797, 0.6147], ["Ta", 0.0322, 0.5067, 0.7061], ["O", 0.0002, 0.4763, 0.6146], ["O", 0.3655, 0.6788, 0.9656], ["O", 0.7802, 0.6309, 0.7256], ["O", 0.1508, 0.6024, 0.7878], ["O", 0.9787, 0.6958, 0.9107], ["Ta", 0.3426, 0.3431, 0.6391], ["O", 0.4454, 0.1793, 0.9124], ["O", 0.4889, 0.475, 0.9661], ["O", 0.1324, 0.8275, 0.9643], ["O", 0.8513, 0.1637, 0.9648], ["O", 0.6638, 0.8371, 0.9661], ["O", 0.108, 0.9622, 0.6978], ["O", 0.8504, 0.0489, 0.6636], ["Ta", 0.9508, 0.8411, 0.9376], ["O", 0.5473, 0.2903, 0.728], ["Ta", 0.8397, 0.7337, 0.8256], ["O", 0.1965, 0.3436, 0.6124], ["Ca", 0.6749, 0.0105, 0.9391], ["O", 0.0577, 0.7076, 0.8305], ["O", 0.1099, 0.5844, 0.8703], ["Ta", 0.5074, 0.3309, 0.9449], ["O", 0.5673, 0.9986, 0.882], ["O", 0.3338, 0.67, 0.6133], ["O", 0.7455, 0.5344, 0.8256], ["O", 0.6783, 0.7599, 0.8249], ["O", 0.607, 0.899, 0.7667], ["Ca", 0.1844, 0.5322, 0.9421], ["Ca", 0.302, 0.9678, 0.936], ["O", 0.2293, 0.2939, 0.73], ["Ta", 0.0685, 0.7385, 0.8744], ["O", 0.9878, 0.3419, 0.6867], ["Ca", 0.8448, 0.4776, 0.9337], ["O", 0.3159, 0.8482, 0.7498], ["O", 0.4864, 0.4903, 0.6111], ["O", 0.8341, 0.6514, 0.6135], ["O", 0.3891, 0.5905, 0.7699], ["O", 0.6653, 0.8403, 0.6152], ["O", 0.2308, 0.2902, 0.8785], ["Ca", 0.0022, 0.6448, 0.641], ["O", 0.2641, 0.3262, 0.7909], ["Ta", 0.6967, 0.0021, 0.6417], ["Ta", 0.7028, 0.3188, 0.8177], ["O", 0.7442, 0.2473, 0.9141], ["O", 0.24, 0.8957, 0.8815], ["O", 0.1913, 0.6208, 0.6707]]}, "definitions": "The barrier for holes is the channel's valence edge less the insulator's, and that for electrons is the insulator's conduction edge less the channel's. By our own rule, the glass's valence edge passes over one filled level for every 20 anions, which in oxides usually puts it 0.2 to 0.7 eV under the highest, and with nitrogen can put it further. Its conduction edge passes over up to as many empty levels that are spread over fewer than ten atoms.", "run_times": ["r²SCAN and HSE06 on the channel's crystal (8 atoms): 8 s on 16 vCPUs (Intel Xeon).", "melt, quench and vibrations of the glass with PET-MAD, 6 runs (99 atoms): 1,443 to 1,589 s each on 4 vCPUs (AMD EPYC).", "r²SCAN relaxation of the glass in the DFT code, 6 runs (99 atoms): 167 to 569 s each on 16 vCPUs (AMD EPYC, Intel Xeon).", "levels of the glass in the DFT code, once with HSE06 and twice with dielectric-dependent PBE0, 6 runs (99 atoms): 236 to 443 s each on 16 vCPUs (AMD EPYC, Intel Xeon).", "melt and quench of the insulator on the channel with PET-MAD, 10 runs (279 atoms): 1,014 to 1,461 s each on 16 vCPUs (AMD EPYC).", "r²SCAN relaxation of the stack in the DFT code, 10 runs (375 atoms): 269 to 430 s each on 16 vCPUs (AMD EPYC, Intel Xeon)."]}